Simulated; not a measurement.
{"formula": "LiAg3O2", "space_group": "Ibam", "property": "Seebeck coefficient against doping and temperature", "of": {"carriers": "electrons"}, "method": {"name": "Boltzmann equation at a constant relaxation time, on HSE06's bands with spin–orbit coupling, as our own script fitted them to its levels and r²SCAN's", "program": "The DFT code and BoltzTraP2 26.3.1", "known_error": "In our only tests with gaps over 1 eV in r²SCAN, on three oxides and TiCoSb, whose gaps reach 2.2 eV, it fell short of all 14 measured coefficients, typically by a third."}, "notes": ["BoltzTraP2 interpolated the bands from 146 k-points that symmetry leaves distinct, and misses further points near the edges by about 1 meV.", "Each mass is that of one parabolic band with as many electrons and the same conductivity or Seebeck coefficient.", "The values without an axis are for grains of all orientations side by side.", "While one sign of carrier conducts, the coefficient depends on how the relaxation time changes with energy, and not on its length. The second set of values has scattering in proportion to the density of states, which in doped crystals missed measurements by more, nearly always falling short, and sometimes had the wrong sign.", "Doping only moves the Fermi level in the static crystal's bands, which is crude at 10²¹ per cm³. Phonon drag and polarons are left out, and whether the crystal can be so doped or so heated isn't calculated.", "The remaining notes are on the crystal's structure and ground state.", "r²SCAN puts Cu's and Ag's filled d levels too high, so such a compound's gap is typically 0.8 to 1.5 eV too narrow, and can close."], "caution": "Some of these results are doubtful; see the notes after them.", "values": {"net_doping_per_cm3": [1e+18, 1e+19, 1e+20, 1e+21], "seebeck_coefficient_microvolt_per_K": {"300 K": [-506, -309, -130, -32], "600 K": [-592, -394, -203, -67], "900 K": [-645, -447, -253, -100]}, "seebeck_coefficient_with_scattering_by_density_of_states_microvolt_per_K": {"300 K": [-462, -268, -99, -13], "600 K": [-548, -351, -163, -32], "900 K": [-596, -398, -206, -54]}, "seebeck_coefficient_by_axis_microvolt_per_K": {"a": {"300 K": [-502, -306, -127, -31], "600 K": [-588, -390, -200, -63], "900 K": [-640, -442, -249, -92]}, "b": {"300 K": [-511, -314, -133, -34], "600 K": [-596, -398, -206, -71], "900 K": [-650, -452, -258, -108]}, "c": {"300 K": [-504, -308, -129, -32], "600 K": [-590, -393, -202, -67], "900 K": [-644, -446, -253, -100]}}, "conductivity_over_relaxation_time_1e18_per_ohm_m_s": {"300 K": [0.026, 0.26, 2.7, 24], "600 K": [0.026, 0.26, 2.6, 24], "900 K": [0.026, 0.26, 2.6, 24]}, "conductivity_over_relaxation_time_by_axis_1e18_per_ohm_m_s": {"a": {"300 K": [0.028, 0.28, 2.8, 24], "600 K": [0.027, 0.27, 2.7, 24], "900 K": [0.027, 0.27, 2.6, 24]}, "b": {"300 K": [0.027, 0.27, 2.8, 27], "600 K": [0.028, 0.28, 2.8, 27], "900 K": [0.028, 0.28, 2.8, 28]}, "c": {"300 K": [0.024, 0.24, 2.4, 22], "600 K": [0.024, 0.24, 2.3, 22], "900 K": [0.023, 0.23, 2.3, 22]}}, "undoped_seebeck_coefficient_microvolt_per_K": {"900 K": -209}, "undoped_seebeck_coefficient_with_scattering_by_density_of_states_microvolt_per_K": {"900 K": -401}, "undoped_seebeck_coefficient_by_axis_microvolt_per_K": {"a": {"900 K": -442}, "b": {"900 K": -719}, "c": {"900 K": 262}}, "undoped_conductivity_over_relaxation_time_1e18_per_ohm_m_s": {"900 K": 6.6e-05}, "undoped_conductivity_over_relaxation_time_by_axis_1e18_per_ohm_m_s": {"a": {"900 K": 5.9e-05}, "b": {"900 K": 5.3e-05}, "c": {"900 K": 8.6e-05}}, "undoped_carriers_of_each_sign_per_cm3": {"900 K": 1600000000000000.0}, "fermi_level_above_the_conduction_band_bottom_eV": {"300 K": [-0.09, -0.03, 0.06, 0.33], "600 K": [-0.23, -0.11, 0.03, 0.32], "900 K": [-0.39, -0.21, -0.01, 0.31]}, "conductivity_mass_in_electron_masses": {"300 K": [1.1, 1.1, 1.1, 1.2], "600 K": [1.1, 1.1, 1.1, 1.2], "900 K": [1.1, 1.1, 1.1, 1.2]}, "seebeck_mass_in_electron_masses": {"300 K": [1.1, 1.1, 1.1, 1.1], "600 K": [1.1, 1.1, 1.1, 1.2], "900 K": [1.1, 1.1, 1.1, 1.2]}, "highest_power_factor_over_relaxation_time_1e10_W_per_m_K2_s": {"300 K": 4.5, "600 K": 12, "900 K": 25}, "doping_at_that_power_factor_per_cm3": {"300 K": 9e+19, "600 K": 3e+20, "900 K": 1e+21}, "seebeck_coefficient_at_that_power_factor_microvolt_per_K": {"300 K": -137, "600 K": -136, "900 K": -100}, "gap_of_these_bands_eV": 1.83}, "structure": {"cell": {"a": 5.963, "b": 9.948, "c": 5.657}, "sites": [["Li", "4a", 0, 0, 0.25], ["Ag", "4d", 0.5, 0, 0], ["Ag", "8e", 0.25, 0.25, 0.25], ["O", "8j", 0.1808, 0.0959, 0]], "relaxed_in": "r²SCAN", "starting_structure": "a measured one from the Crystallography Open Database"}, "ground_state": {"method": "r²SCAN", "program": "dft", "energy_above_hull_meV_per_atom": 0, "magnetic_order": "none"}, "notes_on_the_results": {"notes": ["The bands are r²SCAN's, corrected by a fit to HSE06's own levels at 38 k-points. Near the edges the fit misses a point that is left out of it by about 4 meV, on average.", "The bands have a gap of 1.83 eV, against a gap of 1.01 eV in r²SCAN with spin–orbit coupling.", "Within 0.3 eV of their bottom, the conduction bands have minima at Γ (one valley).", "The undoped values hang on the gap, and the coefficient above all on the assumption that electrons and holes have the same relaxation time. At 900 K they hold only for a perfect crystal, since a real one's defects can outnumber so few carriers. At 900 K the coefficient can be tens of μV/K off, since the sums count no state over 18 kT from the Fermi level. At 300 and 600 K the gap is too wide for the sums to give them.", "The highest power factor is sought among the dopings of 10¹⁷ to 10²¹ per cm³ that give the coefficient the carriers' own sign, and leave the Fermi level within 0.5 eV of the gap. At 900 K it is still rising at one of those limits."]}, "run_times": {"this_property": ["r²SCAN+SOC single point with band energies, 5 runs (12 atoms, 72 k-points): from 5 s (bands at 8 k-points) to 17 s (bands at 48 k-points) on 16 vCPUs, summing to 61 s.", "Gaussian-process model of a hybrid's correction to the bands, 3 runs: 1 to 2 s each on 4 vCPUs (AMD EPYC), summing to 4 s.", "HSE06+SOC single point with band energies, 2 runs (12 atoms, 3×3×3 k-mesh, light settings): 60 s (bands at 18 k-points) and 61 s (bands at 12 k-points) on 16 vCPUs (AMD EPYC).", "BoltzTraP2, band interpolation and Boltzmann transport (12 atoms, 7 bands, 146 irreducible k-points): 5 s on 4 vCPUs (AMD EPYC).", "BoltzTraP2, band interpolation and search for valleys (12 atoms, 7 bands, 146 irreducible k-points): 2 s on 4 vCPUs (AMD EPYC).", "Together these used 49 vCPU-minutes."]}}